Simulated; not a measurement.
{"material": "monolayer MoTe₂ on Cu(100)", "family": "contacts to monolayer semiconductors", "design": {"channel": "MoTe2", "contact": "Cu", "face": "(100)"}, "system": "monolayer MoTe₂ on Cu(100)", "channel": "MoTe₂", "contact": "Cu", "contact_structure": "fcc", "contact_face": "(100)", "method": "One unstrained sheet on a slab of the contact, relaxed in r²SCAN+rVV10 by our DFT code, with 0.1 eV of Gaussian smearing, from a structure that the learned potential PET-MAD had chosen and relaxed. The Fermi level and the electrostatic potential are from r²SCAN+rVV10 single points in our DFT code. The work of separation is from r²SCAN+rVV10 single points on the whole and its two parts, in our DFT code. The free sheet's HSE06 band edges, from our DFT code, with corrections for spin–orbit coupling and the k-mesh from r²SCAN+rVV10 in VASP 6.6.1 (our patched build), are placed by the electrostatic potential at the sheet's innermost atoms. The values are the cells' weighted mean. The sheet can shift the work function even of this contact's underside, so that is taken from a single point on each bare slab, with the contact's atoms left in place, in r²SCAN+rVV10 in our DFT code. The change in the vacuum level is counted from that bare underside too, so it includes any change that the sheet makes by moving the contact's top atoms.", "check_against_measurements": {"summary": "Against published spectra of 18 monolayers on clean conductors (such as those of Bruix et al.), hole barriers were 0.20 eV off (root mean square, and 0.64 at worst), and the change from one channel to another 0.13 eV off, while three monolayer transistors' electron barriers (Xing et al. and Liu et al.) were 0.16 to 0.63 eV under the calculated ones. The change from one contact to another is much less sure: in those spectra it was 0.23 eV off, no better than predicting no change (0.20), and in devices, mostly of thicker flakes that were calculated as one sheet, it was 0.34 eV off against 0.42, a gain that rests on one laboratory's series, with only 5 of 14 large calculated changes measured at half their size or more. One more measured contact gave no result, as its relaxation didn't settle. A later comparison, with one spectrum each of MoSSe, WSSe, PtTe₂, phosphorene, arsenene and PbI₂ (such as that of Sakano et al.), was worse: their hole barriers were 0.38 eV off (0.73 for phosphorene), and a change of channel 0.41 eV, against 0.73 for predicting none. Beyond those, only the dichalcogenides of Mo and W, PtSe₂, InSe and GaSe were compared. The other properties, the metallic compounds and most of the other contacts weren't.", "properties": {"electron barrier": {"bar": "missed, with an error of 0.23 eV in a change of contact in spectra, against 0.20 for predicting no change, though it met the bar in devices and, over all the spectra, for a change of channel", "least_change_taken_as_resolved": "0.45 eV"}, "hole barrier": {"bar": "missed, with an error of 0.23 eV in a change of contact in spectra, against 0.20 for predicting no change, though it met the bar in devices and, over all the spectra, for a change of channel", "least_change_taken_as_resolved": "0.45 eV"}}, "failed": {"a barrier's change between two contacts, against spectra": "an error in a change of 0.23 eV, against a bar of 0.40 and 0.20 for predicting no change, though it beat that against devices"}}, "limits": "This is an ideal, clean and static contact to an undoped sheet, unlike a metal that is evaporated straight onto one. The free sheet's edges are moved rigidly, which leaves out the contact's screening of the gap and the mixing of their states. Barriers read from transistors can be far lower. Only pure Fe, Co and Ni have spin, and no charge density wave is looked for, though a contact's free top layer can relax into one. A thin slab's work function and the change in its vacuum level swing with its thickness, and the sheet can settle differently on each slab. Here the two slabs' changes are 0.18 eV apart (3.9% of the work function).", "caution": "Some of these results are doubtful; see the notes after them.", "definitions": "The electron barrier is the sheet's conduction edge less the Fermi level, and the hole barrier the Fermi level less its valence edge. The spacing is between the two facing planes of atoms. The work of separation parts the two without letting either relax.", "free_sheet": {"structure": "2H", "lattice_A": [3.539, 3.539], "ionisation_energy_eV": 5.079, "electron_affinity_eV": 3.703}, "values": {"electron_barrier_eV": 0.542, "hole_barrier_eV": 0.834, "work_function_of_slab_underside_eV": 4.571, "vacuum_level_change_on_adding_sheet_eV": -0.35, "rigid_work_of_separation_J_per_m2": 1.002, "spacing_between_outer_planes_A": 2.507}, "cells": [{"contact_thickness": "5 planes", "contact_strains": [0.0328, -0.0062], "area_A2": 32.54, "weight": 0.5, "values": {"electron_barrier_eV": 0.593, "hole_barrier_eV": 0.782, "work_function_of_slab_underside_eV": 4.54, "vacuum_level_change_on_adding_sheet_eV": -0.26, "rigid_work_of_separation_J_per_m2": 1.006, "spacing_between_outer_planes_A": 2.516}, "largest_force_eV_per_A": 0.018, "structure_from_learned_potential": {"cell_A": [[3.539, 0.0, 0.0], [-1.769, 9.194, 0.0], [0.0, 0.0, 27.092]], "symbols": ["Mo", "Te", "Te", "Mo", "Te", "Te", "Mo", "Te", "Te", "Cu", "Cu", "Cu", "Cu", "Cu", "Cu", "Cu", "Cu", "Cu", "Cu", "Cu", "Cu", "Cu", "Cu", "Cu", "Cu", "Cu", "Cu", "Cu", "Cu", "Cu", "Cu", "Cu", "Cu", "Cu"], "positions_A": [[0.85, 3.91, 18.291], [0.863, 5.95, 20.092], [0.877, 5.959, 16.493], [2.631, 6.977, 18.3], [2.613, 9.022, 20.091], [2.608, 9.018, 16.497], [0.84, 10.047, 18.294], [0.851, 12.084, 20.089], [0.839, 12.083, 16.478], [1.778, 1.848, 13.984], [0.024, -0.002, 13.976], [1.75, 5.522, 13.986], [-0.02, 3.669, 13.978], [0.008, 7.354, 13.98], [0.0, 1.839, 12.25], [1.769, 0.0, 12.25], [0.0, 5.516, 12.25], [1.769, 3.678, 12.25], [1.769, 7.355, 12.25], [1.769, 1.839, 10.484], [0.0, 0.0, 10.484], [1.769, 5.516, 10.484], [0.0, 3.678, 10.484], [0.0, 7.355, 10.484], [0.0, 1.839, 8.706], [1.769, 0.0, 8.706], [0.0, 5.516, 8.706], [1.769, 3.678, 8.706], [1.769, 7.355, 8.706], [1.769, 1.839, 7.0], [0.0, 0.0, 7.0], [1.769, 5.516, 7.0], [0.0, 3.678, 7.0], [0.0, 7.355, 7.0]]}, "structure_after_dft": {"cell_A": [[3.539, 0.0, 0.0], [-1.769, 9.194, 0.0], [0.0, 0.0, 27.092]], "symbols": ["Mo", "Te", "Te", "Mo", "Te", "Te", "Mo", "Te", "Te", "Cu", "Cu", "Cu", "Cu", "Cu", "Cu", "Cu", "Cu", "Cu", "Cu", "Cu", "Cu", "Cu", "Cu", "Cu", "Cu", "Cu", "Cu", "Cu", "Cu", "Cu", "Cu", "Cu", "Cu", "Cu"], "positions_A": [[0.857, 3.913, 18.298], [0.863, 5.953, 20.093], [0.886, 5.959, 16.486], [2.633, 6.973, 18.303], [2.601, 9.02, 20.096], [2.586, 9.021, 16.502], [0.828, 10.043, 18.306], [0.852, 12.09, 20.092], [0.845, 12.082, 16.485], [1.774, 1.853, 13.974], [0.031, -0.01, 13.979], [1.749, 5.522, 13.977], [-0.03, 3.668, 13.976], [0.018, 7.356, 13.97], [0.0, 1.839, 12.243], [1.769, 0.0, 12.243], [0.0, 5.516, 12.243], [1.769, 3.678, 12.243], [1.769, 7.355, 12.243], [1.769, 1.839, 10.473], [0.0, 0.0, 10.473], [1.769, 5.516, 10.473], [0.0, 3.678, 10.473], [0.0, 7.355, 10.473], [0.0, 1.839, 8.71], [1.769, 0.0, 8.71], [0.0, 5.516, 8.71], [1.769, 3.678, 8.71], [1.769, 7.355, 8.71], [1.769, 1.839, 7.01], [0.0, 0.0, 7.01], [1.769, 5.516, 7.01], [0.0, 3.678, 7.01], [0.0, 7.355, 7.01]]}}, {"contact_thickness": "6 planes", "contact_strains": [0.0328, -0.0062], "area_A2": 32.54, "weight": 0.5, "values": {"electron_barrier_eV": 0.491, "hole_barrier_eV": 0.885, "work_function_of_slab_underside_eV": 4.602, "vacuum_level_change_on_adding_sheet_eV": -0.441, "rigid_work_of_separation_J_per_m2": 0.998, "spacing_between_outer_planes_A": 2.499}, "largest_force_eV_per_A": 0.014, "structure_from_learned_potential": {"cell_A": [[3.539, 0.0, 0.0], [-1.769, 9.194, 0.0], [0.0, 0.0, 28.869]], "symbols": ["Mo", "Te", "Te", "Mo", "Te", "Te", "Mo", "Te", "Te", "Cu", "Cu", "Cu", "Cu", "Cu", "Cu", "Cu", "Cu", "Cu", "Cu", "Cu", "Cu", "Cu", "Cu", "Cu", "Cu", "Cu", "Cu", "Cu", "Cu", "Cu", "Cu", "Cu", "Cu", "Cu", "Cu", "Cu", "Cu", "Cu", "Cu"], "positions_A": [[0.876, 0.129, 20.067], [0.888, 2.169, 21.869], [0.902, 2.178, 18.272], [2.657, 3.197, 20.075], [2.643, 5.241, 21.866], [2.642, 5.236, 18.268], [0.87, 6.264, 20.068], [0.876, 8.303, 21.863], [0.863, 8.303, 18.254], [1.749, 1.842, 15.758], [-0.018, -0.008, 15.751], [1.794, 5.512, 15.749], [0.006, 3.678, 15.752], [0.012, 7.365, 15.753], [0.0, 1.839, 14.018], [1.769, 0.0, 14.018], [0.0, 5.516, 14.018], [1.769, 3.678, 14.018], [1.769, 7.355, 14.018], [1.769, 1.839, 12.252], [0.0, 0.0, 12.252], [1.769, 5.516, 12.252], [0.0, 3.678, 12.252], [0.0, 7.355, 12.252], [0.0, 1.839, 10.489], [1.769, 0.0, 10.489], [0.0, 5.516, 10.489], [1.769, 3.678, 10.489], [1.769, 7.355, 10.489], [1.769, 1.839, 8.71], [0.0, 0.0, 8.71], [1.769, 5.516, 8.71], [0.0, 3.678, 8.71], [0.0, 7.355, 8.71], [0.0, 1.839, 7.0], [1.769, 0.0, 7.0], [0.0, 5.516, 7.0], [1.769, 3.678, 7.0], [1.769, 7.355, 7.0]]}, "structure_after_dft": {"cell_A": [[3.539, 0.0, 0.0], [-1.769, 9.194, 0.0], [0.0, 0.0, 28.869]], "symbols": ["Mo", "Te", "Te", "Mo", "Te", "Te", "Mo", "Te", "Te", "Cu", "Cu", "Cu", "Cu", "Cu", "Cu", "Cu", "Cu", "Cu", "Cu", "Cu", "Cu", "Cu", "Cu", "Cu", "Cu", "Cu", "Cu", "Cu", "Cu", "Cu", "Cu", "Cu", "Cu", "Cu", "Cu", "Cu", "Cu", "Cu", "Cu"], "positions_A": [[0.882, 0.131, 20.031], [0.893, 2.171, 21.826], [0.916, 2.177, 18.227], [2.663, 3.195, 20.038], [2.631, 5.24, 21.828], [2.62, 5.238, 18.234], [0.858, 6.263, 20.037], [0.877, 8.306, 21.823], [0.866, 8.302, 18.218], [1.747, 1.842, 15.728], [-0.03, -0.008, 15.729], [1.8, 5.505, 15.73], [0.014, 3.681, 15.725], [0.007, 7.367, 15.728], [0.0, 1.839, 13.997], [1.769, 0.0, 13.997], [0.0, 5.516, 13.997], [1.769, 3.678, 13.997], [1.769, 7.355, 13.997], [1.769, 1.839, 12.245], [0.0, 0.0, 12.245], [1.769, 5.516, 12.245], [0.0, 3.678, 12.245], [0.0, 7.355, 12.245], [0.0, 1.839, 10.501], [1.769, 0.0, 10.501], [0.0, 5.516, 10.501], [1.769, 3.678, 10.501], [1.769, 7.355, 10.501], [1.769, 1.839, 8.753], [0.0, 0.0, 8.753], [1.769, 5.516, 8.753], [0.0, 3.678, 8.753], [0.0, 7.355, 8.753], [0.0, 1.839, 7.053], [1.769, 0.0, 7.053], [0.0, 5.516, 7.053], [1.769, 3.678, 7.053], [1.769, 7.355, 7.053]]}}], "notes_on_the_results": {"notes": ["the sheet is chemically bound, by over 1 J/m², so mixed states may lie in its gap, and the barriers only say where the free sheet's edges would lie"]}, "run_times": ["starting structure from the learned potential PET-MAD, 2 runs (34 to 39 atoms): 31 to 34 s each on 16 vCPUs (AMD EPYC).", "r²SCAN+rVV10 relaxation in our DFT code, 2 runs (34 to 39 atoms): 151 to 193 s each on 16 vCPUs (Intel Xeon).", "r²SCAN+rVV10 single point in our DFT code, 2 runs (34 to 39 atoms): 175 to 186 s each on 16 vCPUs (AMD EPYC).", "r²SCAN+rVV10 single points on the whole and its two parts in our DFT code, 2 runs (34 to 39 atoms): 73 to 112 s each on 16 vCPUs (AMD EPYC, Intel Xeon).", "single point in r²SCAN+rVV10, in our DFT code, 2 runs (25 to 30 atoms): 52 to 95 s each on 8 vCPUs (AMD EPYC)."]}